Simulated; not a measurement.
{"formula": "RbTmO2", "space_group": "R-3m", "property": "point defect", "of": {"defect": "Rb vacancy"}, "method": {"name": "HSE06 supercell at one k-point, with the atoms held where r²SCAN left them after a search in PBEsol, and corrected for its size", "program": "VASP 6.6.1, with our DFT code for the band gap and the permittivities, and pydefect 0.10.1 for the correction", "known_error": "This sort of defect wasn't checked systematically, but donors' levels deeper than 0.1 eV were 0.3 eV from measured ones on average, and anion vacancies' 0.5 eV; it binds localised holes less deeply than our study in r²SCAN, by up to 2 eV in the widest gaps."}, "notes": ["Charges from +1 to −1 were calculated, in a supercell of 48 atoms whose images lie 9.6 Å apart. There, at one mean-value k-point, away from Γ, VASP relaxed six defect structures with PBEsol, and then, with r²SCAN, the best at each charge that the defect held. A relaxation stops, often at its first step in the second functional, once it is predicted to gain under 4 meV more in the first or 8 meV in the second, and that gain is counted. One that runs out of steps may have up to 50 meV left. The size correction (after Kumagai and Oba) uses a static permittivity of 9.8 to 15.9 by axis.", "The remaining notes are on the crystal's structure and ground state.", "Tm is calculated as trivalent, with its 4f electrons held in the core, so their moment and levels are left out. Its PAW file is pslibrary's, regenerated with an added f projector that was set by agreement with VASP.", "Tm's empty 4f level may really lie below the conduction band, and narrow the gap.", "The gap in r²SCAN is usually too narrow, unless a real 4f level lies inside it."], "caution": "Some of these results are doubtful; see the notes after them.", "structure": {"cell": {"a": 3.413, "c": 19.455}, "sites": [["Rb", "3a", 0, 0, 0], ["Tm", "3b", 0, 0, 0.5], ["O", "6c", 0, 0, 0.2244]], "relaxed_in": "r²SCAN", "starting_structure": "a measured one from the Crystallography Open Database"}, "values": {"host_band_gap_eV": 5.16, "stable_charges": [0, -1], "further_charges_may_be_stable": true, "transition_levels": [{"charges": "0/-1", "above_valence_band_eV": null, "below_conduction_band_eV": null}]}, "ground_state": {"method": "r²SCAN", "program": "our DFT code", "energy_above_hull_meV_per_atom": 0, "magnetic_order_without_4f_moments": "none"}, "notes_on_the_results": {"notes": ["VASP then ran HSE06 on two of the defect's structures and on the perfect cell, with the atoms held. Those are the states that were stable in r²SCAN or might become so, and the hybrid hasn't tested any other charge. The valence-band top is the perfect cell's highest level, moved by r²SCAN's step from its k-point to the true top, and the gap of 5.2 eV is HSE06's by our DFT code. The 4f electrons of Tm are held in the core, so any band edge, level or trapping that they would bring is left out.", "As the Fermi level rises through the gap, the defect's charge goes from 0 to −1. (0/−1) isn't settled: at a charge of 0, the study in r²SCAN, with self-interaction taken out, traps its hole, and the hybrid binds it less than that study does, and by under 0.6 eV if at all, on a structure from that study. It isn't known whether the defect can turn positive.", "Counting from the valence-band top, the study from r²SCAN's energies, in the same gap, has (0/−1) at 0.87 eV. That study's energy at a charge of 0 isn't plain r²SCAN's, whose self-interaction tends to spread a carrier. The trapped hole's energy is taken from its orbital, as calculated in the same structure without that carrier.", "At a charge of −1, its 6 nearest O (at first 2.89 Å away) move about 0.05 Å outwards, and its 6 nearest Rb (at first 3.41 Å away) move about 0.15 Å inwards.", "With self-interaction taken out, the study in r²SCAN traps a hole 0.87 eV from the valence-band top, at a charge of 0. Methods can differ by half an eV or more on such a carrier, even on one structure.", "These further numbers aren't settled. A state at a charge of 0 isn't counted, since a carrier is bound less than in r²SCAN with its self-interaction taken out. If it is counted, then by HSE06's own states, at 0 and −1, (0/−1) lies 0.45 eV above the valence-band top.", "No starting structure put a second hole into the first one's distortion, so a state with two may lie lower than any here, which would deepen its level or add one.", "HSE06 often makes so wide a gap too narrow, by a few tenths of an eV or, in the widest, by over 2 eV, so levels may lie further from one edge or both than is given, and one just inside the true gap may be missed.", "Another form of this crystal is 2 meV per atom lower, so this one may be unstable to a distortion that this supercell can't hold."]}, "run_times": {"this_property": ["Our DFT code, r²SCAN single point (4 atoms, 196 k-points): 5 s on 4 vCPUs (Intel Xeon).", "Our DFT code, HSE06 single point with band energies (4 atoms, 100 k-points, bands at 1 k-point): 30 s on 16 vCPUs (Intel Xeon).", "Our DFT code, r²SCAN single point with band energies (4 atoms, 432 k-points, bands at 4 k-points): 6 s on 4 vCPUs (Intel Xeon).", "Our DFT code, r²SCAN DFPT Γ-point phonons, permittivity and Born charges with their ground state (4 atoms, 196 k-points, 256-point k-mesh for the field's response in a reduced basis, 672-point k-mesh for the sum of the electric susceptibility): 2.7 min on 4 vCPUs (Intel Xeon).", "pydefect, finite-size charge corrections, 9 runs: 2 to 4 s each on 4 vCPUs, summing to 24 s.", "Its runs, timed or not, include those on the perfect crystal, and the semilocal search for the defect's structures."]}}